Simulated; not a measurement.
{"formula": "Bi8Te3", "space_group": "R-3m", "property": "relaxed structure and formation energy", "method": {"name": "r²SCAN+rVV10", "program": "dft", "known_error": "On layered crystals in our tests, it missed measured formation enthalpies by 0.08 eV per atom and volumes by 1.9% on average. Its competing phases and elements may have used any of our builds. Put on one zero, their energies agreed within 0.13 meV per atom in nine of ten, but about one magnetic run in fifty ended in another state."}, "notes": ["A learned potential took the relaxation's first steps, and DFT finished it. No distortion of lower symmetry was looked for, except any that an order of spins or orbitals brings, so the crystal may be unstable against one.", "The hull is built from a list of measured and predicted phases of these elements, in the same method. Most of those were relaxed by a learned potential and then loosely by DFT, which in a few left the potential's cell as it was.", "Without spin–orbit coupling, which lowers free atoms of Tl, Pb, Bi and Po, the cohesive energy is too high.", "A label such as Bi1 counts that element's sites, in the structure's order.", "The formation energy is relative to rhombohedral Bi and trigonal Te.", "Our list of phases has no other structure of this formula, so none was compared."], "caution": "Some of these results are doubtful; see the notes after them.", "structure": {"cell": {"a": 4.474, "c": 66.72}, "sites": [["Bi", "6c", 0, 0, 0.0928], ["Bi", "6c", 0, 0, 0.1789], ["Bi", "6c", 0, 0, 0.363], ["Bi", "6c", 0, 0, 0.4506], ["Te", "3a", 0, 0, 0], ["Te", "6c", 0, 0, 0.2784]], "relaxed_in": "r²SCAN+rVV10", "before_relaxation": {"source": "a calculated one, made by putting other elements into a structure from the Materials Project or the Crystallography Open Database and relaxing it with the learned potential PET-OMat", "space_group": "R-3m", "cell": {"a": 4.546, "c": 67.135}, "sites": [["Bi", "6c", 0, 0, 0.093], ["Bi", "6c", 0, 0, 0.1785], ["Bi", "6c", 0, 0, 0.3629], ["Bi", "6c", 0, 0, 0.4506], ["Te", "3a", 0, 0, 0], ["Te", "6c", 0, 0, 0.2786]]}}, "values": {"formation_energy_eV_per_atom": -0.122, "energy_above_hull_meV_per_atom": null, "cohesive_energy_eV_per_atom": 2.66, "band_gap_eV": 0.0, "states_at_fermi_level_per_eV_per_atom": 0.06, "unenhanced_sommerfeld_coefficient_mJ_per_K2_per_mol_of_atoms": 0.13, "density_g_per_cm3": 8.85, "volume_Å3_per_atom": 35.05, "magnetic_order": "none", "formation_energy_with_spin_orbit_eV_per_atom": -0.096, "band_gap_with_spin_orbit_eV": 0.0, "states_at_fermi_level_with_spin_orbit_per_eV_per_atom": null, "dimensions_of_bonding": 2, "is_polar": false, "nearest_neighbours_Å": {"Bi–Bi": 3.06, "Bi–Te": 3.08}, "neighbours": {"Bi1": "3 Bi at 3.06 Å and 3 Te at 3.61 Å", "Bi2": "6 Bi (3 at 3.06 and 3 at 3.58 Å) [octahedron, uneven bonds, angles 77 to 94°]", "Bi3": "6 Te (3 at 3.08 and 3 at 3.26 Å) [BiTe₆ octahedron, angles 87 to 93°]", "Bi4": "6 Bi (3 at 3.06 and 3 at 3.58 Å) [octahedron, uneven bonds, angles 77 to 94°]", "Te1": "6 Bi at 3.26 Å [TeBi₆ octahedron, angles 87 to 93°]", "Te2": "6 Bi (3 at 3.08 and 3 at 3.61 Å)"}, "lowest_mixture_of_other_formulas": null, "energy_above_that_mixture_meV_per_atom": null}, "notes_on_the_results": {"notes": ["The values with spin–orbit coupling rest on a further run, with no atom moved. All the others leave it out. In our tests on four compounds of Pb, formation energies lay 0.12 eV per atom below measured enthalpies on average without the coupling, and 0.03 below with it. Its states at the Fermi level have no value with spin–orbit coupling, since the further runs, on their own k-points, don't agree well enough with the ground state.", "The states at the Fermi level are averaged over about 0.1 eV. Its bands overlap so little that this average may be what gives it most of them, so they and the Sommerfeld coefficient are only rough.", "Through its 3 Te, Bi1 shares edges with 3 Bi, and corners with 9 Bi (Bi–Te–Bi 77 to 169°). Through its 6 Te, Bi3 shares edges with 12 Bi, and corners with 6 Bi (Bi–Te–Bi 169 to 180°).", "The strongest bonds, judged by their lengths, form layers, and the shortest contact between those is Bi–Bi at 3.58 Å.", "The relaxed crystal is itself among the listed phases, one built by analogy with a form of Sb₈Te₃.", "No moments survive from a start with parallel spins.", "It has no gap, as the valence and conduction bands overlap, by at least 0.10 eV.", "With spin–orbit coupling it has no gap, as the valence and conduction bands overlap by at least 0.03 eV. Without it there is none, as they overlap by at least 0.10 eV. The two overlaps come from different k-points, so a change in them needn't all be the coupling's.", "Its bands, in r²SCAN+rVV10, touch or overlap only slightly, and that functional can close a real gap."]}, "run_times": {"relaxation_and_ground_state": ["r²SCAN+rVV10 single point, 3 runs (11 atoms): from 8 s (49 k-points, light settings) to 12 s (49 k-points, spin-polarised, light settings) on 4 vCPUs (AMD EPYC), summing to 31 s.", "r²SCAN+rVV10 relaxation, 2 runs (11 atoms): 11 s (121 k-points, 6 steps) and 13 s (49 k-points, 9 steps) on 16 vCPUs (AMD EPYC).", "r²SCAN+rVV10 single point with band energies, 4 runs (11 atoms, 64 k-points): from 6 s (bands at 52 k-points) to 88 s (bands at 258 k-points) on 16 vCPUs, summing to 1.8 min.", "r²SCAN+rVV10 single point with density of states (11 atoms, 49 k-points, 392-point k-mesh for the density of states): 12 s on 16 vCPUs (AMD EPYC).", "r²SCAN+rVV10+SOC single point with density of states (11 atoms, 49 k-points, 392-point k-mesh for the density of states): 1.9 min on 16 vCPUs (AMD EPYC).", "r²SCAN+rVV10+SOC single point with band energies (11 atoms, 49 k-points, bands at 10 k-points): 13 s on 16 vCPUs (AMD EPYC).", "Together these used 74 vCPU-minutes."]}}